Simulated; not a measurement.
{"formula": "KNi3AlSi3O10(OH)2", "space_group": "P1", "property": "magnetic ordering temperature, exchange couplings and magnons", "method": {"name": "r²SCAN+U (U = 2.4 eV on Ni) fit to collinear orders' energies, with a classical Monte Carlo", "program": "The DFT code and UppASD 6.0.2", "known_error": "On oxides and fluorides with a U it was mostly too low, and came within a quarter of the measured ordering temperature for 7 of 9 in our first test but only 1 of 11 in a second, where it gave 0.1 to 2 times the measured one, and it was far too high for a ferromagnetic iodide."}, "notes": ["These values belong to the calculated collinear order, which may well not be the real one, and another order would have others.", "The couplings are from the energies of collinear orders, with the relaxed crystal held. 37 runs were made, in cells of up to 44 atoms. The k-meshes have 20 to 40 points.", "The Curie–Weiss temperature is much rougher than an ordering temperature, and can have the wrong sign where couplings compete.", "A coupling's neighbours are the number of such pairs that an atom of its first site has, on average.", "With the same couplings, quantum spins S would have mean-field and Curie–Weiss temperatures (S + 1)/S times as large as these classical ones.", "With a U the couplings and magnons may still be too strong. Classical spins order too low, which can hide that in the temperature.", "An element's sites are numbered as they come in the structure.", "The remaining notes are on the crystal's structure and ground state.", "In our tests on oxides of divalent Mn or Ni, the gap in r²SCAN with a U was mostly too narrow, by up to 1.8 eV.", "r²SCAN+U can choose the wrong magnetic order, or give one to a crystal that really has none."], "caution": "Some of these results are doubtful; see the notes after them.", "values": {"curie_temperature_K": 14, "mean_field_temperature_K": 41, "curie_weiss_temperature_K": 41, "model_keeps_the_order": true, "magnon_bandwidth_meV": 17, "mean_spins_with_what_they_induce_μB": {"Ni1": 2.0, "Ni2": 2.0, "Ni3": 2.0}, "chief_couplings": [{"pair": "Ni1–Ni2", "distance_Å": 3.02, "neighbours": 1, "J_meV": 2.64}, {"pair": "Ni1–Ni2", "distance_Å": 3.05, "neighbours": 1, "J_meV": 1.93}, {"pair": "Ni1–Ni2", "distance_Å": 3.09, "neighbours": 1, "J_meV": 1.64}, {"pair": "Ni1–Ni2", "distance_Å": 6.07, "neighbours": 1, "J_meV": -0.87}, {"pair": "Ni2–Ni3", "distance_Å": 3.03, "neighbours": 1, "J_meV": 2.77}, {"pair": "Ni2–Ni3", "distance_Å": 3.05, "neighbours": 1, "J_meV": 1.94}, {"pair": "Ni2–Ni3", "distance_Å": 3.08, "neighbours": 1, "J_meV": 1.04}, {"pair": "Ni2–Ni3", "distance_Å": 6.08, "neighbours": 1, "J_meV": -0.86}, {"pair": "Ni1–Ni3", "distance_Å": 3.04, "neighbours": 1, "J_meV": 2.79}, {"pair": "Ni1–Ni3", "distance_Å": 3.04, "neighbours": 1, "J_meV": 1.89}, {"pair": "Ni1–Ni3", "distance_Å": 3.09, "neighbours": 1, "J_meV": 1.66}, {"pair": "Ni1–Ni3", "distance_Å": 6.07, "neighbours": 1, "J_meV": -0.84}, {"pair": "Ni1–Ni1", "distance_Å": 5.29, "neighbours": 2, "J_meV": 0.05}, {"pair": "Ni1–Ni1", "distance_Å": 5.29, "neighbours": 4, "J_meV": 0.03}, {"pair": "Ni2–Ni2", "distance_Å": 5.29, "neighbours": 4, "J_meV": 0.04}, {"pair": "Ni2–Ni2", "distance_Å": 5.29, "neighbours": 2, "J_meV": 0.03}, {"pair": "Ni3–Ni3", "distance_Å": 5.29, "neighbours": 4, "J_meV": 0.04}, {"pair": "Ni3–Ni3", "distance_Å": 5.29, "neighbours": 2, "J_meV": 0.03}]}, "structure": {"cell": {"a": 5.287, "b": 5.288, "c": 10.414, "alpha": 80.18, "beta": 85.44, "gamma": 60.01}, "sites": [["K", "1a", 0.0064, -0.0077, 0.0076], ["Ni", "1a", 0.0013, 0.4936, 0.5286], ["Ni", "1a", 0.3357, 0.8193, 0.5285], ["Ni", "1a", 0.663, 0.1576, 0.5289], ["Al", "1a", 0.3375, 0.3983, 0.7942], ["H", "1a", 0.9878, 0.8944, 0.3297], ["H", "1a", 1.0034, 0.0952, 0.7155], ["Si", "1a", 0.3304, 0.2477, 0.2595], ["Si", "1a", 0.6704, 0.7305, 0.7978], ["Si", "1a", 0.664, 0.5821, 0.2594], ["O", "1a", 0.0017, 0.1257, 0.6219], ["O", "1a", -0.0036, 0.4376, 0.1997], ["O", "1a", 0.3325, 0.1927, 0.415], ["O", "1a", 0.3357, 0.4564, 0.6245], ["O", "1a", 0.4311, 0.6322, 0.8529], ["O", "1a", 0.4942, 0.9357, 0.1993], ["O", "1a", 0.498, 0.4334, 0.2006], ["O", "1a", 0.5921, 0.0312, 0.8527], ["O", "1a", 0.6674, 0.7861, 0.6368], ["O", "1a", 0.6672, 0.5301, 0.4148], ["O", "1a", 0.9911, 0.4711, 0.8523], ["O", "1a", 0.995, 0.8627, 0.4231]], "relaxed_in": "r²SCAN+U (U = 2.4 eV on Ni)", "starting_structure": "a calculated one from the Materials Project"}, "ground_state": {"method": "r²SCAN+U", "program": "dft", "energy_above_hull_meV_per_atom": 0, "magnetic_order": "ferromagnetic", "kind_of_order_is_decided_in_this_method": false}, "notes_on_the_results": {"notes": ["They are fitted to E = −Σ J e·e over pairs of unit vectors, so a positive J favours parallel spins. There are 22 couplings, out to 10.4 Å, which take in those of longer bonds. Of the couplings, 1 is too small to tell from none, and taken as none. The fit has no separate term for 6 bonds within that reach, the shortest at 6.11 Å, so their couplings are either missing or taken in by others. The fit misses the energies by 0.00 meV per spin, where those energies span 8.5 meV per spin.", "All of one atom's couplings add up to: Ni1 +11.0, Ni2 +10.4, Ni3 +10.6 meV.", "In the model this order is stable against every small turn, so no spiral, canting or other order lies lower.", "In one direction its order has next to no stiffness, since its layers or chains are hardly coupled or since couplings cancel, and a lone layer or chain of such spins never quite orders. So the Monte Carlo's figure is only an estimate: the temperature at which the order spreads across the finite sample that was simulated, or across one of its layers. Whether and where the real crystal orders would depend on its anisotropy and on quantum fluctuations, which are left out.", "The magnons are from linear spin-wave theory without anisotropy, and some spins twist almost freely, at least in one direction, so no stiffness is given for the long waves.", "The remaining notes are on the crystal's structure and ground state.", "The magnetic order is undecided, since the lowest states are too close to rank with confidence."]}, "run_times": {"this_property": ["r²SCAN+U single point, 37 runs (spin-polarised): from 11 s (22 atoms, 40 k-points) to 61 s (44 atoms, 24 k-points) on 16 vCPUs (Intel Xeon), summing to 16 min.", "UppASD, classical Heisenberg Monte Carlo temperature scan with the model's ground state and spin waves (3 spins and 21 couplings per cell, supercells of some thousands of spins): 26 s on 16 vCPUs (Intel Xeon).", "Together these used 4.4 vCPU-hours."]}}